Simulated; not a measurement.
{"formula": "V2Cr3Si3", "space_group": "Ibam", "property": "magnetic moments under pressure", "method": {"name": "r²SCAN, from cells of slightly less and more volume with the shape and atoms relaxed, at 0 K", "program": "dft", "known_error": "In our tests of r²SCAN on three strongly magnetic metals, the net moment's fall with pressure was within 12% of the measured one in two of them, but three times too small in YFe₂, and in 29 crystals whose d ln m/d ln V was 1 or more, another meta-GGA found no magnetic order in half, and typically differed by a factor of two in the rest."}, "notes": ["r²SCAN can give V, Cr or Mn moments that are too large, or that the real metal lacks, and may then make it far too soft. In one test, on ten metals in which a third or more of the atoms were of those elements and had at least 1 μB, three bulk moduli were 24 to 43% below the measured ones, and the rest within 18%.", "The remaining notes are on the crystal's structure and ground state.", "r²SCAN puts the magnetic metals Cr, Fe and Co too low in energy beside many of their compounds, so one that has been made can seem unstable, most of all where that element is among its competing phases.", "r²SCAN can give a metal moments that are too large, or that the real one lacks, and can choose the wrong order."], "caution": "The crystal's structure or ground state is in some doubt; see the notes after the results.", "values": {"log_moment_slope_with_log_volume": 3.96, "hydrostatic_bulk_modulus_GPa": 121}, "structure": {"cell": {"a": 9.325, "b": 9.311, "c": 4.683}, "sites": [["V", "8j", 0.223, 0.4247, 0], ["Cr", "4a", 0, 0, 0.25], ["Cr", "8j", 0.0744, 0.7267, 0], ["Si", "4b", 0.5, 0, 0.25], ["Si", "8j", 0.1683, 0.1653, 0]], "relaxed_in": "r²SCAN", "starting_structure": "a calculated one from the Materials Project"}, "ground_state": {"method": "r²SCAN", "program": "dft", "energy_above_hull_meV_per_atom": 15, "magnetic_order": "antiferromagnetic"}, "notes_on_the_results": {"notes": ["With 2% less and more volume (steps of 0.02 in ln V), and the shape and atoms relaxed, in the same magnetic order, the pressure changes by +2.50 and −2.34 GPa, which is a bulk modulus of 121 GPa. Each 1% of volume changes a by 0.35%, b by 0.32% and c by 0.33%.", "The integral of the spin density's size, which is 1.12 μB per atom, changes by −8.26% when squeezed and by +7.58% when stretched, so d ln m/d ln V is 3.96.", "The remaining notes are on the crystal's structure and ground state.", "In its magnetic order, a distortion shifts atoms by up to 0.03 Å, which is averaged out in the structure that is given."]}, "run_times": {"this_property": ["r²SCAN relaxation in a fixed cell, 6 runs (16 atoms, 540 k-points, spin-polarised): from 1.7 min (3 steps) to 5.7 min (4 steps) on 16 vCPUs, summing to 18 min."]}}